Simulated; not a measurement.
{"formula": "CaMgSi2", "space_group": "Pnma", "property": "relaxed structure and formation energy", "method": {"name": "r²SCAN", "program": "dft", "known_error": "On alloys and other crystals with few anions or none in our tests, it missed measured formation enthalpies by 0.05 eV per atom and volumes by 1.5% on average. Its competing phases and elements may have used any of our builds. Put on one zero, their energies agreed within 0.13 meV per atom in nine of ten, but about one magnetic run in fifty ended in another state."}, "notes": ["A learned potential took the relaxation's first steps, and DFT finished it. No distortion of lower symmetry was looked for, except any that an order of spins or orbitals brings, so the crystal may be unstable against one.", "The hull is built from a list of measured and predicted phases of these elements, in the same method. Most of those were relaxed by a learned potential and then loosely by DFT, which in a few left the potential's cell as it was.", "The states at the Fermi level are averaged over about 0.1 eV.", "A label such as Ca1 counts that element's sites, in the structure's order.", "The formation energy is relative to fcc Ca, hcp Mg and diamond Si.", "Our list of phases has no other structure of this formula, so none was compared."], "structure": {"cell": {"a": 13.898, "b": 4.342, "c": 11.227}, "sites": [["Ca", "4c", 0.0615, 0.25, 0.2369], ["Ca", "4c", 0.3059, 0.25, 0.4721], ["Mg", "4c", 0.0598, 0.25, 0.5569], ["Mg", "4c", 0.3066, 0.25, 0.1762], ["Si", "4c", 0.0345, 0.25, 0.9752], ["Si", "4c", 0.105, 0.25, 0.7871], ["Si", "4c", 0.2799, 0.25, 0.7687], ["Si", "4c", 0.3655, 0.25, 0.9499]], "relaxed_in": "r²SCAN", "before_relaxation": {"source": "a calculated one from the Alexandria database", "space_group": "Pnma", "cell": {"a": 13.943, "b": 4.308, "c": 11.329}, "sites": [["Ca", "4c", 0.0604, 0.25, 0.2386], ["Ca", "4c", 0.3027, 0.25, 0.469], ["Mg", "4c", 0.06, 0.25, 0.5569], ["Mg", "4c", 0.3063, 0.25, 0.173], ["Si", "4c", 0.039, 0.25, 0.9766], ["Si", "4c", 0.1053, 0.25, 0.786], ["Si", "4c", 0.2807, 0.25, 0.766], ["Si", "4c", 0.3654, 0.25, 0.9474]]}}, "values": {"formation_energy_eV_per_atom": -0.377, "energy_above_hull_meV_per_atom": 15, "cohesive_energy_eV_per_atom": 3.66, "band_gap_eV": 0.0, "states_at_fermi_level_per_eV_per_atom": 0.12, "unenhanced_sommerfeld_coefficient_mJ_per_K2_per_mol_of_atoms": 0.28, "density_g_per_cm3": 2.36, "volume_Å3_per_atom": 21.17, "magnetic_order": "none", "dimensions_of_bonding": 3, "is_polar": false, "nearest_neighbours_Å": {"Si–Si": 2.33, "Mg–Si": 2.66, "Ca–Si": 2.96}, "neighbours": {"Ca1": "9 Si at 2.96 to 3.49 Å and 5 Mg (1 at 3.47, 3 at 3.59 and 1 at 3.67 Å)", "Ca2": "10 Si at 3.10 to 3.37 Å and 4 Mg (1 at 3.32, 2 at 3.52 and 1 at 3.55 Å)", "Mg1": "4 Si (1 at 2.66, 2 at 2.69 and 1 at 2.70 Å), 4 Mg (2 at 3.02 and 2 at 3.16 Å) and 4 Ca (1 at 3.55 and 3 at 3.59 Å)", "Mg2": "5 Si (1 at 2.67, 2 at 2.69 and 2 at 2.79 Å), 2 Mg at 3.16 Å and 5 Ca at 3.32 to 3.67 Å", "Si1": "3 Si (1 at 2.33 and 2 at 2.44 Å) and 6 Ca at 2.96 to 3.49 Å", "Si2": "2 Si at 2.33 and 2.44 Å, 3 Mg (1 at 2.66 and 2 at 2.79 Å) and 4 Ca (2 at 3.18 and 2 at 3.25 Å)", "Si3": "2 Si at 2.36 and 2.44 Å (115° apart), 2 Mg at 2.69 Å and 5 Ca (2 at 3.11, 1 at 3.35 and 2 at 3.37 Å)", "Si4": "1 Si at 2.36 Å, 4 Mg (1 at 2.67, 2 at 2.69 and 1 at 2.70 Å) and 4 Ca (2 at 3.23 and 2 at 3.39 Å)"}, "lowest_mixture_of_other_formulas": [{"formula": "CaSi2", "space_group": "R-3m", "share_of_atoms": 0.5, "formation_energy_eV_per_atom": -0.431, "structure_is_from": "the Materials Project"}, {"formula": "Mg2Si", "space_group": "Fm-3m", "share_of_atoms": 0.25, "formation_energy_eV_per_atom": -0.204, "structure_is_from": "the Materials Project"}, {"formula": "CaMgSi", "space_group": "Pnma", "share_of_atoms": 0.25, "formation_energy_eV_per_atom": -0.503, "structure_is_from": "the Materials Project"}], "energy_above_that_mixture_meV_per_atom": 15}, "notes_on_the_results": {"notes": ["No moments survive from a start with parallel spins."]}, "run_times": {"relaxation_and_ground_state": ["The learned potential PET-MAD, first guess at the structure, which DFT may not use (32 atoms): 10 s on 4 vCPUs (Intel Xeon).", "r²SCAN single point (32 atoms, 12 k-points, spin-polarised): 58 s on 4 vCPUs (Intel Xeon).", "r²SCAN single point, 3 runs (32 atoms): from 14 s (60 k-points, light settings) to 29 s (144 k-points) on 16 vCPUs (Intel Xeon), summing to 62 s.", "r²SCAN relaxation, 2 runs (32 atoms): 43 s (72 k-points, 7 steps) and 57 s (144 k-points, 6 steps) on 16 vCPUs (Intel Xeon).", "r²SCAN single point with band energies (32 atoms, 72 k-points, bands at 85 k-points): 74 s on 16 vCPUs (Intel Xeon).", "Together these used 67 vCPU-minutes."]}}